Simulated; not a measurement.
{"subject": "Diffusion of one Ge adatom on diamond(111), with one H on each top C atom", "series": ["Adatoms on diamond(111), with one H on each top C atom, in which the adatom changes"], "substrate": "The cell has C₉₆H₃₂ and one adatom, in 10.06 × 10.06 Å at 120°, and is 22.3 Å high. The slab was cut from the bulk crystal, with 3 bilayers and an H-capped back. The lowest bilayer and its H are held. Its lattice constants are r²SCAN+rVV10's. The clean slab was relaxed in each semilocal method, also from one random shake, which found nothing lower by over 0.02 eV.", "method": {"r²SCAN+rVV10": "Plane-wave PAW in the DFT code, with a cutoff of 510 eV (the middle of a smooth one), 2 × 2 k-points centred on Γ, Gaussian smearing of 0.01 eV extrapolated to zero, and a dipole correction. Spin is collinear, with a free moment. Each site and saddle is converged to 0.03 eV/Å on DFT's own forces, and each saddle's DFT curvature along its path is negative or nearly zero, unless a doubt says otherwise. Forces had an SCF tolerance of 1e-6 eV an atom, which is looser than the default. Each energy had the default, and the program's search for lower electronic states.", "rev-vdW-DF2": "Converged in the same way in the same cell, with a cutoff of 510 eV. r²SCAN+rVV10's points didn't give its barriers, so it had a search of its own, from those paths.", "PBEsol": "Converged in the same way in the same cell, with a cutoff of 510 eV. Its points began at r²SCAN+rVV10's, and it had no search of its own for other sites or paths.", "HSE06+D3(BJ)": "Single points on r²SCAN+rVV10's structures, at 510 eV, with the search for lower electronic states. D3 has its published weights, under which its coefficients can jump along a path, so the barriers are HSE06's without it. Only each route's highest saddle was repeated.", "search": "The learned potential PET-MAD-S v1.6.0 and then PET-OMat-S v1.0.0, corrected to this case's 57 r²SCAN+rVV10 points, proposed the structures. From 6 unlike places it found 4 sites and traced 3 paths between sites. Exchange with the surface's atoms isn't covered. Every energy here is DFT's, but which sites a saddle joins, and the stability of each point in other directions, rest on that corrected potential. Two uncorrected potentials also relaxed starts on and between the surface's caps. DFT tried 4 proposals of theirs, which gave no site under the lowest until then. Routes that stop at a minimum beneath the surface weren't sought.", "left_out": "The energies have no zero-point or thermal part, and no spin–orbit coupling. The cell is neutral, and the surface has no defects but those named."}, "known_errors": ["Against 87 measured barriers on flat faces, mostly of metals, r²SCAN+rVV10's median error is 26% (0.08 eV), more often too high than too low, which misses our mark of 20%. Between cases that share an adatom or a substrate and differ by over 0.1 eV, it has the right order in 169 of 186 pairs, with a mean error of 47% of the mean difference. The measurements have errors too, and those of different laboratories sometimes differ severalfold. Only 9 of them aren't on metals (Ge(001), Si(001), TiO2(110), graphene), and there the median error is 31% (0.09 eV), or 26% in PBEsol.", "Against 26 measured adsorption energies of metal atoms, nearly all on metals, r²SCAN+rVV10's median error is 26% (0.53 eV; always guessing the measured median gives 15%), and it binds too strongly in 21. That misses our mark of 10%.", "A harder search from other starts, begun on another potential, was made for 19 random cases of this sort (4 slower ones, on the less symmetric faces above all, had not ended, and may do worse). It changed 1 of 18 barriers by over 0.03 eV (+0.12 eV), and 3 more had a value in only one of the searches. Rearranged structures are only met by chance, and it met one over 0.1 eV below the usual search's lowest in 4 of those cases. In one its lowest site was 0.1 eV (3%) lower.", "Thicker or wider slabs of this sort weren't tried with an adatom."], "meanings": "An adsorption energy is from the clean slab and the free atom, and is negative where the atom binds. A barrier for hopping is the highest saddle on the lowest route that was found from the adatom's lowest site to a copy of it, less that site's energy. A structure counts as rearranged, and not as a site, if an atom of the slab has left its place, or if the adatom lies over 2 Å below where it would touch the slab from above (by covalent radii). Hydrogen isn't counted in that height, and at a site the hydrogens may have turned, and one may have left its atom, by up to 4.2 Å.", "doubts": ["Some of these results are doubtful; see the notes after them."], "energies_eV": {"barrier for hopping, in the easiest direction": {"r²SCAN+rVV10": 0.069, "rev-vdW-DF2": 0.045, "PBEsol": 0.045, "HSE06": 0.041}, "adsorption energy at the search's lowest site, which is only metastable": {"r²SCAN+rVV10": -0.516, "rev-vdW-DF2": -0.476, "PBEsol": -0.474, "HSE06+D3(BJ)": -0.528}, "adsorption energy in a structure with a surface bond to H opened": {"r²SCAN+rVV10": -0.927, "rev-vdW-DF2": -0.972, "PBEsol": -1.098}}, "agreement_between_methods": ["The barrier for hopping spans 0.028 eV among these 4 methods, or 56% of their mean size.", "The adsorption energy spans 0.054 eV among these 4 methods, or 11% of their mean size.", "The adsorption energy in a structure with a surface bond to H opened spans 0.171 eV among these 3 methods, or 17% of their mean size.", "They agree on the sign of each energy that more than one of them gives."], "rates_per_second": {"about": "At 25, 100, 250 and 400 °C, for crossing one copy of that saddle from the site that its barrier counts from, by transition-state theory with no tunnelling or recrossing. Every method takes r²SCAN+rVV10's prefactors, which treat the adatom alone, on a held slab, as a quantum harmonic oscillator. The prefactors haven't been checked against measurements, and an error of 0.1 eV in a barrier changes a rate 49-fold at 25 °C and 5.6-fold at 400 °C.", "hopping, in the easiest direction": {"prefactor": "1.2e12, 1.2e12, 1.2e12, 1.2e12 (from vibrations of 0.7, 0.7 and 2.7 THz at the site, and 0.5 and 2.0 THz across the saddle)", "note": "The barrier is under 3 kT from 25 °C in r²SCAN+rVV10, rev-vdW-DF2, PBEsol and HSE06. The motion is then no longer by separate hops, and the rate is only a scale.", "r²SCAN+rVV10": "8.4e10, 1.4e11, 2.7e11, 3.7e11", "rev-vdW-DF2": "2.1e11, 3.0e11, 4.5e11, 5.6e11", "PBEsol": "2.1e11, 3.0e11, 4.5e11, 5.6e11", "HSE06": "2.5e11, 3.4e11, 4.9e11, 6.0e11", "fastest_over_slowest": "3, 2.4, 1.9, 1.6"}}, "routes_in_r²SCAN+rVV10": {"barrier for hopping, in the easiest direction": "Routes of this height span the whole plane. On the corrected potential one of them has 1 move, of 2.5 Å, and advances by (1.3, 2.2) Å."}, "sites_and_saddles_in_r²SCAN+rVV10": {"lowest site": {"nearest_neighbours_A": "1 H at 2.01", "height_over_the_clean_slab's_outermost_atom_A": 2.02, "most_displaced_atom_of_the_slab": "C, by 0.03 Å", "adatom's_Bader_charge_e": -0.06, "adatom's_Hirshfeld_moment_muB": 1.74, "cell's_moment_muB": 2.0, "highest_filled_and_lowest_empty_level_at_the_sampled_k_points_from_the_vacuum_eV": {"r²SCAN+rVV10": [-4.38, -3.31], "HSE06+D3(BJ)": [-4.68, -2.93]}, "atoms_around_the_adatom_A": "Ge 0.00 0.00 0.00; H 0.00 0.00 -2.01; C 0.00 0.00 -3.15; H 1.25 -2.17 -2.01; H -1.26 -2.17 -2.01; H 2.51 0.00 -2.01; H -2.51 0.00 -2.01; H 1.25 2.18 -2.01; H -1.26 2.18 -2.01; C 0.00 -1.45 -3.61; C 1.26 0.73 -3.61; C -1.26 0.73 -3.61; C 1.26 -2.18 -3.12; C -1.26 -2.18 -3.12; C 2.51 0.00 -3.12; C -2.52 0.00 -3.12; C 1.26 2.18 -3.12; C -1.26 2.18 -3.12"}, "saddle of the hop": {"energy_over_the_lowest_site_eV": 0.069, "nearest_neighbours_A": "2 H at 2.42, 1 H at 2.80, 1 H at 3.20, 2 C at 3.42, 1 C at 3.69", "height_over_the_clean_slab's_outermost_atom_A": 2.05, "most_displaced_atom_of_the_slab": "C, by 0.01 Å", "adatom's_Bader_charge_e": -0.04, "adatom's_Hirshfeld_moment_muB": 1.74, "cell's_moment_muB": 2.0, "highest_filled_and_lowest_empty_level_at_the_sampled_k_points_from_the_vacuum_eV": {"r²SCAN+rVV10": [-4.26, -3.45], "HSE06+D3(BJ)": [-4.62, -3.08]}, "adatom's_rough_share_of_the_motion_along_the_path": 1.0, "atoms_around_the_adatom_A": "Ge 0.00 0.00 0.00; H 1.25 0.28 -2.05; H -1.26 0.28 -2.05; H 0.00 -1.90 -2.05; H 0.00 2.45 -2.05; C 1.25 0.28 -3.17; C -1.26 0.28 -3.17; C 0.00 -1.90 -3.16; H 2.51 -1.90 -2.05; H -2.51 -1.90 -2.05; C 0.00 1.00 -3.65; C 0.00 2.46 -3.16; C 1.25 -1.18 -3.65; C -1.26 -1.18 -3.65; H 2.51 2.46 -2.05; H -2.52 2.46 -2.05"}, "structure with a surface bond to H opened": {"found": "Apart from the search, by a relaxation that began with the atom inside such a bond. Here one C–H bond has gone from 1.10 to 2.79 Å, with that H 1.59 Å from the adatom. Any other method relaxed this structure.", "nearest_neighbours_A": "1 H at 1.59, 1 C at 2.08", "height_over_the_clean_slab's_outermost_atom_A": 1.02, "most_displaced_atom_of_the_slab": "H, by 1.95 Å, with its neighbours 1 Ge at 1.59 Å", "adatom's_Hirshfeld_moment_muB": 0.0, "atoms_around_the_adatom_A": "Ge 0.00 0.00 0.00; H 1.35 0.76 0.35; C 0.14 0.08 -2.07; H -2.41 0.07 -1.02; H -1.14 -2.13 -1.02; H -1.12 2.26 -1.01; H 1.40 -2.10 -1.01; H 1.41 2.28 -1.02; H 2.68 0.08 -1.02; C -1.12 0.80 -2.60; C 0.13 -1.37 -2.60; C 1.40 0.80 -2.59; C -2.39 0.07 -2.13; C -1.12 -2.11 -2.13; C -1.12 2.25 -2.12; C 1.40 -2.10 -2.12; C 1.40 2.26 -2.12; C 2.66 0.08 -2.12; C -2.38 -1.38 -2.61; C 0.14 2.98 -2.61; C 2.65 -1.38 -2.61"}}, "in_the_other_searches": {"rev-vdW-DF2": {"lowest site": {"nearest_neighbours_A": "1 H at 2.08, 1 C at 3.22", "size_of_the_adatom's_moment_muB": 1.75}, "saddle of the easiest hop": {"nearest_neighbours_A": "2 H at 2.46, 1 H at 2.77, 1 H at 3.27, 2 C at 3.47, 1 C at 3.69", "size_of_the_adatom's_moment_muB": 1.74}}}, "clean_surface": {"band_edges_on_a_Γ_centred_3x3_mesh_from_the_vacuum_eV": {"r²SCAN+rVV10": [-3.81, -0.71], "HSE06+D3(BJ)": [-4.24, -0.72]}, "the_same_at_the_k_points_of_the_adatom's_runs,_which_can_miss_the_edges": {"r²SCAN+rVV10": [-3.81, -0.7], "HSE06+D3(BJ)": [-4.24, -0.72]}}, "free_atom": {"moment_muB": {"r²SCAN+rVV10": 2.0, "rev-vdW-DF2": 2.0, "PBEsol": 2.0, "HSE06+D3(BJ)": 2.0}}, "notes_on_the_results": {"doubts": ["The search's lowest site opens no bond of the surface's caps. A separate start, with the atom inside one of the surface's bonds to H, ended with one C–H bond open, 0.41 eV lower in r²SCAN+rVV10. So any barriers are those of a metastable adatom, and the barrier to that reaction wasn't calculated.", "The search in rev-vdW-DF2 ended with a site or path that DFT hadn't converged and that might change a barrier.", "In rev-vdW-DF2 the routes are those of an earlier round of the search. The last round's corrected potential lost one of them, or put its site or top at a point that DFT hadn't converged, within 0.1 eV."]}, "run_times": ["r²SCAN+rVV10 relaxation of a clean slab (128 atoms): 45 s on 16 vCPUs (AMD EPYC).", "search for sites and paths on the learned potential PET-MAD-S v1.6.0 (129 atoms): 122 s on 16 vCPUs (AMD EPYC).", "r²SCAN+rVV10 single points that steer the search in the DFT code, 11 runs (129 atoms): 12 to 19 s each on one H100.", "search for sites and paths on the learned potential PET-OMat-S v1.0.0, corrected to the DFT points so far, 15 runs (129 atoms): 174 to 678 s each on 16 vCPUs (AMD EPYC, Intel Xeon).", "r²SCAN+rVV10 points that settle a minimum, and its search for lower states, in the DFT code, 7 runs (129 atoms): 30 to 107 s each on one H100.", "r²SCAN+rVV10 points that settle a saddle, and its search for lower states, in the DFT code, 4 runs (129 atoms): 62 to 187 s each on one H100.", "search for sites between the caps, on the learned potential PET-MAD-S v1.6.0 (129 atoms): 54 s on 16 vCPUs (Intel Xeon).", "search for sites between the caps, on the learned potential PET-OMat-S v1.0.0 (129 atoms): 102 s on 16 vCPUs (AMD EPYC).", "r²SCAN+rVV10 single point of a clean slab, with the search for lower states, in the DFT code (128 atoms): 45 s on 16 vCPUs (AMD EPYC).", "r²SCAN+rVV10 states of a free atom in the DFT code (1 atoms): 141 s on 8 vCPUs (AMD EPYC).", "r²SCAN+rVV10 single point of a clean slab, for its band edges, in the DFT code (128 atoms): 9 s on one H200.", "rev-vdW-DF2 relaxation of a clean slab, 2 runs (128 atoms): 20 to 63 s each on 16 vCPUs (AMD EPYC).", "rev-vdW-DF2 points that settle a minimum, and its search for lower states, in the DFT code, 6 runs (129 atoms): 28 to 113 s each on one H100.", "PBEsol relaxation of a clean slab, 2 runs (128 atoms): 10 to 36 s each on 16 vCPUs (AMD EPYC).", "PBEsol points that settle a minimum, and its search for lower states, in the DFT code, 3 runs (129 atoms): 20 to 38 s each on one H100.", "r²SCAN+rVV10 single points for the adatom's vibrations in the DFT code, 2 runs (129 atoms): 20 to 29 s each on one H100.", "rev-vdW-DF2 single point of a clean slab, with the search for lower states, in the DFT code (128 atoms): 54 s on 16 vCPUs (AMD EPYC).", "rev-vdW-DF2 states of a free atom in the DFT code (1 atoms): 90 s on 8 vCPUs (AMD EPYC).", "rev-vdW-DF2 points that settle a saddle, and its search for lower states, in the DFT code, 10 runs (129 atoms): 79 to 214 s each on one H100.", "rev-vdW-DF2 single points that steer the search in the DFT code, 5 runs (129 atoms): 12 to 28 s each on one H100.", "PBEsol single point of a clean slab, with the search for lower states, in the DFT code (128 atoms): 37 s on 16 vCPUs (AMD EPYC).", "PBEsol states of a free atom in the DFT code (1 atoms): 46 s on 8 vCPUs (AMD EPYC).", "PBEsol points that settle a saddle, and its search for lower states, in the DFT code (129 atoms): 79 s on one H100.", "HSE06+D3(BJ) single point of a clean slab, with the search for lower states, in the DFT code (128 atoms): 29 s on one H200.", "HSE06+D3(BJ) states of a free atom in the DFT code (1 atoms): 131 s on 8 vCPUs (Intel Xeon).", "HSE06+D3(BJ) single point of a clean slab, for its band edges, in the DFT code (128 atoms): 12 s on one H200.", "HSE06+D3(BJ) single points, with the search for lower states, in the DFT code (129 atoms): 60 s on one H100."]}